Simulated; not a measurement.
{"formula": "Y2Pd3PtAl2", "space_group": "P3m1", "property": "Bader charges", "method": {"name": "r²SCAN, with Bader's analysis of the density", "program": "our DFT code", "known_error": "In our tests on over 100 crystals, our DFT code's and VASP's mean charges of an element differed by 0.01 e in the median, and by about 0.3 e at most, in perchlorates, where our DFT code's match a calculation with all the electrons."}, "notes": ["Sites are numbered by element in the order of the structure's list, and are given only where an element's atoms differ by 0.05 e or more.", "A Bader charge is not an oxidation state: in a salt it's usually smaller, and in an alloy it also counts how the atoms share the space.", "Our own script averages the atoms' charges, and gives any maximum of the density on a bond between two like atoms of a non-metal or metalloid to those atoms.", "Electrons between the atoms, as in an electride, count as an atom's unless the density has a maximum there.", "The values leave out spin–orbit coupling."], "values": {"mean_charges_e": {"Y": 1.78, "Pd": -1.5, "Pt": -2.23, "Al": 1.58}, "charges_of_unlike_sites_e": {"Pd1": -1.37, "Pd2": -1.6, "Pd3": -1.53, "Al1": 1.7, "Al2": 1.46}, "mean_basin_volumes_Å3": {"Y": 14.9, "Pd": 24.2, "Pt": 28.4, "Al": 9.4}}, "structure": {"cell": {"a": 4.334, "c": 9.199}, "sites": [["Y", "1a", 0, 0, 0], ["Y", "1b", "1/3", "2/3", 0.4964], ["Pd", "1a", 0, 0, 0.3301], ["Pd", "1a", 0, 0, 0.6697], ["Pd", "1b", "1/3", "2/3", 0.8234], ["Pt", "1b", "1/3", "2/3", 0.1706], ["Al", "1c", "2/3", "1/3", 0.2402], ["Al", "1c", "2/3", "1/3", 0.7462]], "relaxed_in": "r²SCAN", "starting_structure": "a calculated one from the Open Quantum Materials Database"}, "ground_state": {"method": "r²SCAN", "program": "our DFT code", "energy_above_hull_meV_per_atom": 13, "magnetic_order": "none"}, "run_times": {"this_property": ["Our DFT code, r²SCAN single point with Bader charges (8 atoms, 882 k-points): 30 s on 4 vCPUs (AMD EPYC)."]}}